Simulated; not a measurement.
{"formula": "Sb4Se3", "space_group": "R-3m", "property": "lattice thermal conductivity", "of": {"temperature_K": 300}, "method": {"name": "the phonons' Boltzmann equation with three-phonon, four-phonon and isotope scattering but none by electrons, and wave-like tunnelling between branches, on forces from r²SCAN+rVV10", "program": "The DFT code, phono3py 4.13 and FourPhonon 1.3, with our own scripts for the force constants", "known_error": "Our test against measurement left out runs that failed such a check."}, "notes": ["An element's sites are numbered in the order in which the structure lists them.", "The supercells' electrons are smeared by 0.2 eV, which weakens any anomaly that comes from the Fermi surface.", "Wavevectors q are in the reciprocal axes of the conventional cell.", "The values leave out spin–orbit coupling."], "caution": "Some of these results are doubtful; see the notes after them.", "values": {"conductivity_W_per_m_K": null}, "structure": {"cell": {"a": 4.119, "c": 40.618}, "sites": [["Sb", "6c", 0, 0, 0.147], ["Sb", "6c", 0, 0, 0.2885], ["Se", "3a", 0, 0, 0], ["Se", "6c", 0, 0, 0.4153]], "relaxed_in": "r²SCAN+rVV10", "starting_structure": "a calculated one from the Alexandria database"}, "ground_state": {"method": "r²SCAN+rVV10", "program": "dft", "energy_above_hull_meV_per_atom": 21, "magnetic_order": "none"}, "notes_on_the_results": {"notes": ["The conductivity isn't settled, since much of the heat would pass by tunnelling between modes, which this method overestimates in a crystal of weakly bound layers, chains or molecules.", "The solution itself came to 1.14 W/(m K), as a mean over directions. That and the figures below may be far off, and count as no values. The force constants were fitted to the forces in 114 randomly displaced supercells, without the long-range forces of Born charges, which need a gap.", "By direction, the solution came to 1.52 W/(m K) in the plane of a and b, and 0.40 along c. The lowest isn't settled, since much of it is tunnelling between modes, which this method overestimates across weakly bound layers or chains.", "In r²SCAN+rVV10 the crystal has no gap, or one of under 0.1 eV. Heat that electrons carry, which is most of a good metal's, is left out, and so is their scattering of phonons. In our test, InAs, InSb and black phosphorus, whose calculated gaps are under 0.1 eV, came within 13% of their measured conductivities. Cu, TiC and θ-TaN came within 15% of the lattice's part in published calculations that have that scattering, but W was 4 times as high. Al was about 2 to 3.5 times as high as published even without it. TiN, HfN, TaC and NbC, which were checked for their high values, were 4 to 9 times as high as published lattice parts.", "The heat capacity is 1.42 MJ/(m³ K). In displacements as large as classical thermal motion's, the cubic forces are 20% of the harmonic ones. The strongest bonds set that figure, which says little of a loosely held atom. Over all the modes, most of which carry little heat, the phonons' widths are on average 7.4% of their frequencies. Four-phonon collisions make 16% of the scattering of those that carry the heat.", "Half of the heat is carried by phonons below 41 cm⁻¹, and nine tenths below 102, in a spectrum that reaches 196. Half is carried by free paths of over 7.4 nm, in modes that hold 3.9% of the heat capacity. Half is carried by phonons that are faster than 1.4 km/s, and half by those that live longer than 5.6 ps. These medians follow whichever modes still carry the heat, so more scattering can raise them.", "By frequency, in steps of 20 cm⁻¹ from zero, the shares of the heat are 18, 31, 26, 10, 5, 3, 2 and 2%, with 4% above 160. By branch, counted from the lowest at each wavevector, the first 6 carry 23, 16, 12, 8, 8 and 10%, and the other 15 together 22%.", "These are the 8 modes with the largest shares of the heat on this mesh of 1,521 wavevectors, each with its number of equivalent wavevectors, its frequency, speed and lifetime, and their joint share: branch 3 at q = (0, 0, 1/3), ×2, 6 cm⁻¹, 2.3 km/s, 170 ps, 1.7%; branch 1 at q = (1/13, 0, 0), ×6, 13 cm⁻¹, 2.0 km/s, 19 ps, 1.5%; branch 1 at q = (1/13, 0, 1/3), ×6, 11 cm⁻¹, 1.7 km/s, 27 ps, 1.5%; branch 2 at q = (1/13, 0, 0), ×6, 14 cm⁻¹, 2.0 km/s, 17 ps, 1.4%; branch 2 at q = (1/13, 0, 1/3), ×6, 13 cm⁻¹, 1.8 km/s, 24 ps, 1.4%; branch 3 at q = (0, 1/13, 1/3), ×6, 25 cm⁻¹, 3.3 km/s, 6.0 ps, 1.2%; branch 3 at q = (1/13, 0, 0), ×6, 26 cm⁻¹, 3.2 km/s, 5.2 ps, 1.1%; branch 6 at q = (1/13, 1/13, 1/3), ×12, 45 cm⁻¹, 2.5 km/s, 7.6 ps, 1.1%. The modes nearest Γ also stand for the longer waves that the mesh misses, so their shares, and those of the lowest frequencies, depend on the mesh. The four-phonon rates are sampled at random, so the lifetime and share of a mode that is scattered mostly that way can be far off.", "It would be 19% higher without four-phonon scattering, the same with one isotope of each element, and 3% lower by relaxation times, which treat every collision as resisting the flow. Tunnelling between modes gives 22% of it, or 0.25 W/(m K), which is left out of the shares of the heat above. Our own correction for the longest sound waves, which phono3py's mesh samples poorly, gives 3% of the conductivity. In grains of 100 nm, whose walls scatter every phonon, it is 1.03 W/(m K), or 90% as much. Of the heat in those grains, tunnelling aside, half is carried below 44 cm⁻¹ and nine tenths below 108, and the lowest three branches carry 47%. Tunnelling isn't calculated again for the mean values without four-phonon scattering, with one isotope of each element and in grains, but is held at 0.25 W/(m K).", "By the fitted force constants, the lowest optical mode at Γ is 27 cm⁻¹, moving the atoms mostly perpendicular to c, with 94% of its kinetic energy on Sb (63% on Sb1 and 31% on Sb2); and the lowest mode of the waves that double the cell, at q = (0, 0, 3/2), is 16 cm⁻¹, moving the atoms mostly perpendicular to c, with 64% of its kinetic energy on Sb (64% on Sb2) and 36% on Se (24% on Se2 and 12% on Se1). Under 40 cm⁻¹ the fit can be off by tens of cm⁻¹, and can hide a weak instability.", "At 300 K its phonons are strongly damped. Heat then also shifts their frequencies, which is left out, and can change the value by a third or more.", "A separate calculation of its harmonic spectrum, by frozen waves, found no imaginary mode at its own wavevectors.", "The remaining notes are on the crystal's structure and ground state.", "The ground state's bands, in r²SCAN+rVV10, touch or overlap only slightly, and that functional can close a real gap."]}, "run_times": {"this_property": ["Drawing of randomly displaced supercells: 1 s on 4 vCPUs (AMD EPYC).", "r²SCAN+rVV10 single point, 118 runs: from 11 s (28 atoms, 24 k-points) to 50 s (35 atoms, 54 k-points) on 16 vCPUs (AMD EPYC), summing to 44 min.", "phono3py and FourPhonon, phonon Boltzmann transport with three-phonon scattering and randomly sampled four-phonon processes, after a fit of force constants to given forces (7 atoms, 1,521 three-phonon q-points): 4.4 min on 16 vCPUs (Intel Xeon).", "Together these used 13 vCPU-hours."]}}